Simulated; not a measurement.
{"formula": "Bi2Ti4O11", "space_group": "C2/c", "property": "point defect", "of": {"defect": "Nb on Ti's site", "site": ["Ti", "8f", 0.0522, 0.2508, 0.6403]}, "method": {"name": "DD-RSH-CAM supercell at one k-point, with the atoms held where r²SCAN left them after a search in PBEsol, and corrected for its size", "program": "VASP 6.6.1, with our DFT code for the band gap and the permittivities, and pydefect 0.10.1 for the correction", "known_error": "Seventeen donors' levels were 0.19 eV from measured ones on average, but the six deeper than 0.1 eV were 0.4 off and the worst 1.7."}, "notes": ["Charges from +1 to −1 were calculated, in a supercell of 102 atoms whose images lie 9.3 Å apart. There, at one mean-value k-point, away from Γ, VASP relaxed twelve defect structures with PBEsol, and then, with r²SCAN, the best at each charge that the defect held. A relaxation stops, often at its first step in the second functional, once it is predicted to gain under 4 meV more in the first or 8 meV in the second, and that gain is counted. One that runs out of steps may have up to 50 meV left. The size correction (after Kumagai and Oba) uses a static permittivity of 28 to 72 by axis. Of two sites it is on the one that is lowest at a charge of +1, by 0.11 eV in PBEsol. Its other charges were started only there, and on another site its levels may differ.", "Each charge's spin was chosen at a k-point that splits degenerate levels, and in PBEsol unless another came close there, so a higher one may be the true one. Only the nearest neighbours are listed, so longer bonds may be left out."], "caution": "Some of these results are doubtful; see the notes after them.", "values": {"host_band_gap_eV": 4.46, "stable_charges": [1, -1], "further_charges_may_be_stable": true, "transition_levels": [{"charges": "+1/-1", "above_valence_band_eV": 4.11, "below_conduction_band_eV": 0.34}]}, "structure": {"cell": {"a": 14.673, "b": 3.805, "c": 15, "beta": 93.01}, "sites": [["Bi", "8f", 0.1788, 0.1717, 0.3197], ["Ti", "8f", 0.0522, 0.2508, 0.6403], ["Ti", "8f", 0.1464, 0.26, 0.0171], ["O", "4e", 0, 0.7718, 0.25], ["O", "8f", 0.054, 0.2496, 0.9254], ["O", "8f", 0.0786, 0.2519, 0.1285], ["O", "8f", 0.1376, 0.2469, 0.5345], ["O", "8f", 0.1839, 0.259, 0.7228], ["O", "8f", 0.2308, 0.2335, 0.9171]], "relaxed_in": "r²SCAN", "starting_structure": "a measured one from the Crystallography Open Database"}, "ground_state": {"method": "r²SCAN", "program": "our DFT code", "energy_above_hull_meV_per_atom": 0, "magnetic_order": "none"}, "notes_on_the_results": {"notes": ["VASP then ran DD-RSH-CAM on four of the defect's structures and on the perfect cell, with the atoms held. Those are the states that were stable in r²SCAN or might become so, with any other spin that lay lowest in PBEsol but that neither of the two could hold, and the hybrid hasn't tested any other charge. The valence-band top is the perfect cell's highest level, moved by r²SCAN's step from its k-point to the true top, and the gap of 4.5 eV is DD-RSH-CAM's by our DFT code. These values leave out spin–orbit coupling, which hardly changes the ground state's gap. DD-RSH-CAM's share of exact exchange falls from 100% at short range to 17% at long range, which is the inverse of the crystal's electronic permittivity, and is half way between at 0.3 Å. Where a band edge is made of d levels whose shell isn't full, DD-RSH-CAM's gap can be far too wide: by 1 to 3 eV in the monoxides from MnO to NiO (Liu et al., 2020, J. Phys.: Condens. Matter 32, 015502). In our tests it is 0.7 eV too wide in TiO₂, whose shell is empty, and in LiCoO₂, whose cobalt has no moment, it is 6.5 eV where HSE06 gives 4.2.", "As the Fermi level rises through the gap, the defect's charge goes from +1 to −1. (+1/−1) lies 4.11 eV above the valence-band top and 0.34 eV below the conduction-band bottom. It takes more than one electron at once, but there the charge 0 lies 0.01 eV higher, so near that a negative U isn't shown.", "Counting from the valence-band top, the study from r²SCAN's energies, in HSE06's gap of 3.6 eV, has (+1/−1) at 3.36 eV. That puts (+1/−1) 0.23 eV below HSE06's conduction-band bottom.", "At a charge of +1, it has 6 O at 1.86 to 2.24 Å, where Ti had 6 O at 1.80 to 2.24 Å. At a charge of −1, it has 5 O at 1.85 to 2.14 Å, where Ti had 5 O at 1.80 to 2.07 Å.", "Where Nb has a partly filled d or f shell, its levels are less sure, since its structures and spins come from semilocal functionals, and a hybrid too can misplace such a shell. At a charge of −1 the extra electrons spread widely from each of the search's usual starting structures that settled in PBEsol, whose conduction band lies too low. So four distorted starting structures were relaxed again at a k-point where that band lies 0.05 eV higher. The lowest structure that kept those electrons localised was relaxed in r²SCAN at the usual k-point, and kept them there too.", "The remaining notes are on the crystal's structure and ground state.", "Without spin–orbit coupling, a wide gap in r²SCAN of an oxide of Bi is typically within about 10% of the measured edge of absorption."]}, "run_times": {"this_property": ["Our DFT code, r²SCAN DFPT permittivity and Born charges with their ground state (34 atoms, 48 k-points, further k-points of its own for the field's response): 85 s on 16 vCPUs (AMD EPYC).", "Our DFT code, RPA@r²SCAN dielectric matrix at one q-point with its ground state (34 atoms, 3 k-points, 1,744 empty bands, 150 eV screening cutoff): 81 s on 16 vCPUs (AMD EPYC).", "Our DFT code, DD-RSH-CAM single point (34 atoms, 24 k-points): 4.2 min on 16 vCPUs (AMD EPYC).", "Our DFT code, DD-RSH-CAM's screened stand-in single point with band energies (34 atoms, 24 k-points, bands at 3 k-points): 6.6 min on 16 vCPUs (AMD EPYC).", "Our DFT code, r²SCAN single point (34 atoms, 24 k-points): 19 s on 4 vCPUs (AMD EPYC).", "Our DFT code, HSE06 single point with band energies (34 atoms, 24 k-points, bands at 3 k-points): 5.1 min on 16 vCPUs (AMD EPYC).", "Our DFT code, r²SCAN single point with band energies (34 atoms, 54 k-points, bands at 4 k-points): 12 s on 16 vCPUs (AMD EPYC).", "Our DFT code, r²SCAN DFPT Γ-point phonons, permittivity and Born charges with their ground state (34 atoms, 48 k-points, further k-points of its own for the field's response): 2.9 min on 16 vCPUs (AMD EPYC).", "Our DFT code, r²SCAN DFPT Γ-point phonons with their ground state (34 atoms, 150 k-points): 6.1 min on 16 vCPUs (AMD EPYC).", "pydefect, finite-size charge corrections, 22 runs: 2 to 7 s each on 4 vCPUs, summing to 71 s.", "Its runs, timed or not, include those on the perfect crystal, and the semilocal search for the defect's structures."]}}